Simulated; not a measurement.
{"formula": "CaPd3Sn", "space_group": "Cmcm", "property": "Bader charges", "method": {"name": "r²SCAN, with Bader's analysis of the density", "program": "our DFT code", "known_error": "In our tests on over 100 crystals, our DFT code's and VASP's mean charges of an element differed by 0.01 e in the median, and by about 0.3 e at most, in perchlorates, where our DFT code's match a calculation with all the electrons."}, "notes": ["Sites are numbered by element in the order of the structure's list, and are given only where an element's atoms differ by 0.05 e or more.", "A Bader charge is not an oxidation state: in a salt it's usually smaller, and in an alloy it also counts how the atoms share the space.", "Our own script averages the atoms' charges, and gives any maximum of the density on a bond between two like atoms of a non-metal or metalloid to those atoms.", "Electrons between the atoms, as in an electride, count as an atom's unless the density has a maximum there.", "The values leave out spin–orbit coupling."], "values": {"mean_charges_e": {"Ca": 1.41, "Pd": -0.61, "Sn": 0.42}, "charges_of_unlike_sites_e": {"Pd1": -0.53, "Pd2": -0.65}, "mean_basin_volumes_Å3": {"Ca": 14.2, "Pd": 21.2, "Sn": 19.6}}, "structure": {"cell": {"a": 5.789, "b": 13.031, "c": 5.162}, "sites": [["Ca", "4c", 0, 0.4129, 0.25], ["Pd", "4a", 0, 0, 0], ["Pd", "8g", 0.238, 0.1572, 0.25], ["Sn", "4c", 0, 0.8174, 0.25]], "relaxed_in": "r²SCAN", "starting_structure": "a calculated one from the Alexandria database"}, "ground_state": {"method": "r²SCAN", "program": "our DFT code", "energy_above_hull_meV_per_atom": 96, "magnetic_order": "none"}, "run_times": {"this_property": ["Our DFT code, r²SCAN single point with Bader charges (10 atoms, 448 k-points): 48 s on 4 vCPUs (Intel Xeon)."]}}